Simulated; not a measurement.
{"formula": "ScPdBi", "space_group": "F-43m", "property": "infrared spectrum", "method": {"name": "r²SCAN, from the harmonic vibrations at Γ and the Born charges", "program": "dft", "known_error": "In our tests of r²SCAN on 200 measured infrared and Raman lines of 41 crystals, half of the frequencies were within 1.6% and nine in ten within 7%, soft ones worst, but no intensity was compared with a measurement."}, "notes": ["By symmetry, the optical modes are 2T2, seen in both Raman and infrared spectra.", "Only a few kinds of bond are examined in naming a mode's motion, so it may also stretch others.", "The lines are at their harmonic, transverse frequencies. Stability away from Γ wasn't calculated. Intensities are areas, averaged over directions and for a mole of the formula as it's written. A relative one has the largest as 100. Only the main shares of the kinetic energy are given.", "The remaining notes are on the crystal's structure and ground state.", "The ground state's two gaps alone don't show whether spin–orbit coupling has inverted the bands.", "Without spin–orbit coupling, the gap in r²SCAN of a compound of Pb, Bi or Po can be far wider than the real one, as it is in PbTe and Bi₂Te₃."], "caution": "Some of these results are doubtful; see the notes after them.", "values": {"infrared_active_lines": 2, "strongest_line_cm-1": null}, "structure": {"cell": {"a": 6.469}, "sites": [["Sc", "4a", 0, 0, 0], ["Pd", "4c", 0.25, 0.25, 0.25], ["Bi", "4b", 0.5, 0.5, 0.5]], "relaxed_in": "r²SCAN", "starting_structure": "a calculated one from the Materials Project"}, "ground_state": {"method": "r²SCAN", "program": "dft", "energy_above_hull_meV_per_atom": 0, "magnetic_order": "none"}, "notes_on_the_results": {"notes": ["In r²SCAN the gap is only 0.25 eV, under the 0.3 eV that we ask of an infrared spectrum. So the spectrum's numbers are only as calculated, and none but the number of lines counts as a value.", "The Born charges, as means over directions and each element's atoms, are 2.27 for Sc, −2.25 for Pd and −0.03 for Bi. A flat surface's strongest phonon polariton, at which the permittivity is −1, lies at 205 cm⁻¹.", "Spin–orbit coupling may invert the bands, and these values, which leave it out, could then be far off."]}, "run_times": {"this_property": ["r²SCAN DFPT Γ-point phonons, permittivity and Born charges with their ground state (3 atoms, 8×8×8 k-mesh, 11×11×11 k-mesh for the density and further k-points of its own for the field's response): 44 s on 4 vCPUs (AMD EPYC)."]}}